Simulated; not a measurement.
{"material": "amorphous Nb₀.₆P₀.₄O₂.₅ on 4H-SiC", "family": "amorphous insulators on GaN and silicon carbide", "design": {"channel": "4H-SiC", "host": "Nb", "guest": "P", "share": 0.4, "nitrogen": 0}, "what": "one periodic stack of amorphous Nb₀.₆P₀.₄O₂.₅ and 4H-SiC(0001), with two interfaces", "formula": "Nb17C120H24O82P11Si120", "method": "Quenched from the melt with the learned potential PET-MAD, and partly relaxed in r²SCAN with the channel's inner planes held. The barriers use this stack's line-up, HSE06 edges for the channel, and dielectric-dependent PBE0 edges for the vibrating glass. The channel is two mirrored halves, whose backs are capped with hydrogen and face each other across a gap.", "check_against_measurements": {"summary": "Barriers for holes were compared with 18 photoemission values from three groups, mostly of simple oxides on GaN. A change of insulator within one group's values was 0.63 eV off, against 1.03 eV for predicting no change, but among the metal oxides alone it was hardly better than predicting no change. Barriers for electrons failed the same check (1.6 eV off, no better than no change), and oxynitrides, the interface's own dipole and the other properties are unchecked.", "properties": {"barrier for holes": {"bar": "missed, with an error in a change of 0.63 eV, where 0.5 was allowed and predicting no change gives 1.03", "least_change_taken_as_resolved": "0.65 eV"}}, "failed": {"barrier for electrons": "an error in a change of 1.63 eV, against a bar of 0.50 and 1.60 for predicting no change"}}, "known_limit": "Against 12 measured cases on GaN and SiC, ten of this method's conduction edges were within about 0.8 eV, as often high as low. MgO's was about 3 eV too low, and that of an oxide of Al and Ti 1.5 eV too high. So a change in the barrier for electrons between insulators was no better than predicting none.", "caveats": ["By our own rule, a cell is partly crystallised if its cations' strongest Bragg peak is over half a perfect crystal's. Glassy ones have 0.15 to 0.4 of it, and some lie between.", "The hybrid's gaps of these glasses can miss those of real films by about 2 eV either way. Silica's is 9.9 eV against a measured 8.9 (Afanas'ev and Stesmans, 2000), and MgO's barriers on GaN are 2.3 eV for holes and 0.1 for electrons, against a measured 1.2 and 2.8 (Supardan and colleagues, 2019)."], "quench_ps": 13.8, "partly_crystallised": false, "strongest_bragg_peak_of_the_cations": 0.222, "barriers_ev": {"electrons": 0.105, "holes": 2.524}, "r2scan_gap_at_one_k_point_ev": 1.976, "largest_force_left_ev_angstrom": 0.524, "structure_from_learned_potential": {"lattice_angstrom": [[9.228, 5.328, 0.0], [-9.228, 5.328, 0.0], [0.0, 0.0, 47.642]], "sites_fractional": [["Si", 0.0053, 0.5086, 0.5742], ["Si", 0.1683, 0.8339, 0.5742], ["Si", 0.001, 0.0052, 0.5743], ["Si", 0.1666, 0.3336, 0.5743], ["Si", 0.3319, 0.6708, 0.5738], ["Si", 0.3367, 0.1713, 0.5753], ["Si", 0.5015, 0.4985, 0.5773], ["Si", 0.6638, 0.8361, 0.5759], ["Si", 0.5015, 0.003, 0.5751], ["Si", 0.6719, 0.3399, 0.5759], ["Si", 0.8313, 0.668, 0.5762], ["Si", 0.8369, 0.17, 0.5738], ["C", 0.1681, 0.6703, 0.5598], ["C", 0.3344, 0.0024, 0.5623], ["C", 0.168, 0.1692, 0.5613], ["C", 0.3336, 0.5015, 0.5634], ["C", 0.4994, 0.8356, 0.5615], ["C", 0.5033, 0.3354, 0.5617], ["C", 0.6651, 0.6692, 0.5629], ["C", 0.8329, 0.0012, 0.5617], ["C", 0.6697, 0.1701, 0.5627], ["C", 0.8375, 0.5053, 0.5617], ["C", 0.0007, 0.8371, 0.5633], ["C", 0.0022, 0.3382, 0.5618], ["Si", 0.1668, 0.6672, 0.5213], ["Si", 0.3336, 0.0004, 0.5225], ["Si", 0.1671, 0.1671, 0.5221], ["Si", 0.3336, 0.5, 0.5228], ["Si", 0.4998, 0.8336, 0.5222], ["Si", 0.5009, 0.334, 0.5227], ["Si", 0.666, 0.6667, 0.5231], ["Si", 0.8328, 0.9996, 0.5222], ["Si", 0.6671, 0.1674, 0.5226], ["Si", 0.8338, 0.501, 0.5225], ["Si", 0.9998, 0.8338, 0.5228], ["Si", 0.0004, 0.3344, 0.5221], ["C", 0.1667, 0.5, 0.5093], ["C", 0.3333, 0.8333, 0.5093], ["C", 0.1667, 1.0, 0.5093], ["C", 0.3333, 0.3333, 0.5093], ["C", 0.5, 0.6667, 0.5093], ["C", 0.5, 0.1667, 0.5093], ["C", 0.6667, 0.5, 0.5093], ["C", 0.8333, 0.8333, 0.5093], ["C", 0.6667, 1.0, 0.5093], ["C", 0.8333, 0.3333, 0.5093], ["C", 0.0, 0.6667, 0.5093], ["C", 0.0, 0.1667, 0.5093], ["Si", 0.1667, 0.5, 0.4695], ["Si", 0.3333, 0.8333, 0.4695], ["Si", 0.1667, 1.0, 0.4695], ["Si", 0.3333, 0.3333, 0.4695], ["Si", 0.5, 0.6667, 0.4695], ["Si", 0.5, 0.1667, 0.4695], ["Si", 0.6667, 0.5, 0.4695], ["Si", 0.8333, 0.8333, 0.4695], ["Si", 0.6667, 1.0, 0.4695], ["Si", 0.8333, 0.3333, 0.4695], ["Si", 0.0, 0.6667, 0.4695], ["Si", 0.0, 0.1667, 0.4695], ["C", 0.1667, 0.6667, 0.4563], ["C", 0.3333, 0.0, 0.4563], ["C", 0.1667, 0.1667, 0.4563], ["C", 0.3333, 0.5, 0.4563], ["C", 0.5, 0.8333, 0.4563], ["C", 0.5, 0.3333, 0.4563], ["C", 0.6667, 0.6667, 0.4563], ["C", 0.8333, 0.0, 0.4563], ["C", 0.6667, 0.1667, 0.4563], ["C", 0.8333, 0.5, 0.4563], ["C", 0.0, 0.8333, 0.4563], ["C", 0.0, 0.3333, 0.4563], ["Si", 0.1667, 0.6667, 0.4167], ["Si", 0.3333, 0.0, 0.4167], ["Si", 0.1667, 0.1667, 0.4167], ["Si", 0.3333, 0.5, 0.4167], ["Si", 0.5, 0.8333, 0.4167], ["Si", 0.5, 0.3333, 0.4167], ["Si", 0.6667, 0.6667, 0.4167], ["Si", 0.8333, 0.0, 0.4167], ["Si", 0.6667, 0.1667, 0.4167], ["Si", 0.8333, 0.5, 0.4167], ["Si", 0.0, 0.8333, 0.4167], ["Si", 0.0, 0.3333, 0.4167], ["C", 1.0, 0.5, 0.4036], ["C", 0.1667, 0.8333, 0.4036], ["C", 0.0, 0.0, 0.4036], ["C", 0.1667, 0.3333, 0.4036], ["C", 0.3333, 0.6667, 0.4036], ["C", 0.3333, 0.1667, 0.4036], ["C", 0.5, 0.5, 0.4036], ["C", 0.6667, 0.8333, 0.4036], ["C", 0.5, 1.0, 0.4036], ["C", 0.6667, 0.3333, 0.4036], ["C", 0.8333, 0.6667, 0.4036], ["C", 0.8333, 0.1667, 0.4036], ["Si", 1.0, 0.5, 0.3638], ["Si", 0.1667, 0.8333, 0.3638], ["Si", 0.0, 0.0, 0.3638], ["Si", 0.1667, 0.3333, 0.3638], ["Si", 0.3333, 0.6667, 0.3638], ["Si", 0.3333, 0.1667, 0.3638], ["Si", 0.5, 0.5, 0.3638], ["Si", 0.6667, 0.8333, 0.3638], ["Si", 0.5, 1.0, 0.3638], ["Si", 0.6667, 0.3333, 0.3638], ["Si", 0.8333, 0.6667, 0.3638], ["Si", 0.8333, 0.1667, 0.3638], ["C", 0.1667, 0.6667, 0.3506], ["C", 0.3333, 0.0, 0.3506], ["C", 0.1667, 0.1667, 0.3506], ["C", 0.3333, 0.5, 0.3506], ["C", 0.5, 0.8333, 0.3506], ["C", 0.5, 0.3333, 0.3506], ["C", 0.6667, 0.6667, 0.3506], ["C", 0.8333, 0.0, 0.3506], ["C", 0.6667, 0.1667, 0.3506], ["C", 0.8333, 0.5, 0.3506], ["C", 0.0, 0.8333, 0.3506], ["C", 0.0, 0.3333, 0.3506], ["H", 0.1667, 0.6667, 0.3281], ["H", 0.3333, 0.0, 0.3281], ["H", 0.1667, 0.1667, 0.3281], ["H", 0.3333, 0.5, 0.3281], ["H", 0.5, 0.8333, 0.3281], ["H", 0.5, 0.3333, 0.3281], ["H", 0.6667, 0.6667, 0.3281], ["H", 0.8333, 0.0, 0.3281], ["H", 0.6667, 0.1667, 0.3281], ["H", 0.8333, 0.5, 0.3281], ["H", 0.0, 0.8333, 0.3281], ["H", 0.0, 0.3333, 0.3281], ["Si", 0.9955, 0.4981, 0.0007], ["Si", 0.1606, 0.8334, 0.002], ["Si", 0.9974, 0.0029, 0.0007], ["Si", 0.1648, 0.3387, 0.0006], ["Si", 0.3338, 0.6702, 0.9988], ["Si", 0.3317, 0.1657, 0.0004], ["Si", 0.4999, 0.5058, 0.999], ["Si", 0.6619, 0.8352, 0.9997], ["Si", 0.49, 0.9955, 0.999], ["Si", 0.6657, 0.336, 0.9986], ["Si", 0.8279, 0.6659, 0.0001], ["Si", 0.8335, 0.1706, 0.9995], ["C", 0.1648, 0.6665, 0.0124], ["C", 0.3298, 0.9998, 0.0141], ["C", 0.1658, 0.1696, 0.0125], ["C", 0.3329, 0.5037, 0.0125], ["C", 0.497, 0.835, 0.0132], ["C", 0.498, 0.3353, 0.0121], ["C", 0.6644, 0.6706, 0.0133], ["C", 0.8301, 0.0017, 0.0124], ["C", 0.6617, 0.1651, 0.011], ["C", 0.8308, 0.5005, 0.0134], ["C", 0.9945, 0.8344, 0.0134], ["C", 0.9974, 0.3336, 0.0144], ["Si", 0.1667, 0.6663, 0.0526], ["Si", 0.3335, 0.0002, 0.0533], ["Si", 0.1667, 0.1673, 0.0528], ["Si", 0.3336, 0.501, 0.0525], ["Si", 0.4994, 0.8336, 0.0527], ["Si", 0.4999, 0.334, 0.0523], ["Si", 0.6661, 0.6674, 0.0527], ["Si", 0.8325, 0.0001, 0.0526], ["Si", 0.6656, 0.1664, 0.052], ["Si", 0.8326, 0.4997, 0.0528], ["Si", 0.9986, 0.8334, 0.053], ["Si", 0.9994, 0.3332, 0.0533], ["C", 0.1667, 0.5, 0.0659], ["C", 0.3333, 0.8333, 0.0659], ["C", 0.1667, 1.0, 0.0659], ["C", 0.3333, 0.3333, 0.0659], ["C", 0.5, 0.6667, 0.0659], ["C", 0.5, 0.1667, 0.0659], ["C", 0.6667, 0.5, 0.0659], ["C", 0.8333, 0.8333, 0.0659], ["C", 0.6667, 1.0, 0.0659], ["C", 0.8333, 0.3333, 0.0659], ["C", 0.0, 0.6667, 0.0659], ["C", 0.0, 0.1667, 0.0659], ["Si", 0.1667, 0.5, 0.1057], ["Si", 0.3333, 0.8333, 0.1057], ["Si", 0.1667, 1.0, 0.1057], ["Si", 0.3333, 0.3333, 0.1057], ["Si", 0.5, 0.6667, 0.1057], ["Si", 0.5, 0.1667, 0.1057], ["Si", 0.6667, 0.5, 0.1057], ["Si", 0.8333, 0.8333, 0.1057], ["Si", 0.6667, 1.0, 0.1057], ["Si", 0.8333, 0.3333, 0.1057], ["Si", 0.0, 0.6667, 0.1057], ["Si", 0.0, 0.1667, 0.1057], ["C", 0.1667, 0.6667, 0.1189], ["C", 0.3333, 0.0, 0.1189], ["C", 0.1667, 0.1667, 0.1189], ["C", 0.3333, 0.5, 0.1189], ["C", 0.5, 0.8333, 0.1189], ["C", 0.5, 0.3333, 0.1189], ["C", 0.6667, 0.6667, 0.1189], ["C", 0.8333, 0.0, 0.1189], ["C", 0.6667, 0.1667, 0.1189], ["C", 0.8333, 0.5, 0.1189], ["C", 0.0, 0.8333, 0.1189], ["C", 0.0, 0.3333, 0.1189], ["Si", 0.1667, 0.6667, 0.1586], ["Si", 0.3333, 0.0, 0.1586], ["Si", 0.1667, 0.1667, 0.1586], ["Si", 0.3333, 0.5, 0.1586], ["Si", 0.5, 0.8333, 0.1586], ["Si", 0.5, 0.3333, 0.1586], ["Si", 0.6667, 0.6667, 0.1586], ["Si", 0.8333, 0.0, 0.1586], ["Si", 0.6667, 0.1667, 0.1586], ["Si", 0.8333, 0.5, 0.1586], ["Si", 0.0, 0.8333, 0.1586], ["Si", 0.0, 0.3333, 0.1586], ["C", 1.0, 0.5, 0.1716], ["C", 0.1667, 0.8333, 0.1716], ["C", 0.0, 0.0, 0.1716], ["C", 0.1667, 0.3333, 0.1716], ["C", 0.3333, 0.6667, 0.1716], ["C", 0.3333, 0.1667, 0.1716], ["C", 0.5, 0.5, 0.1716], ["C", 0.6667, 0.8333, 0.1716], ["C", 0.5, 1.0, 0.1716], ["C", 0.6667, 0.3333, 0.1716], ["C", 0.8333, 0.6667, 0.1716], ["C", 0.8333, 0.1667, 0.1716], ["Si", 1.0, 0.5, 0.2114], ["Si", 0.1667, 0.8333, 0.2114], ["Si", 0.0, 0.0, 0.2114], ["Si", 0.1667, 0.3333, 0.2114], ["Si", 0.3333, 0.6667, 0.2114], ["Si", 0.3333, 0.1667, 0.2114], ["Si", 0.5, 0.5, 0.2114], ["Si", 0.6667, 0.8333, 0.2114], ["Si", 0.5, 1.0, 0.2114], ["Si", 0.6667, 0.3333, 0.2114], ["Si", 0.8333, 0.6667, 0.2114], ["Si", 0.8333, 0.1667, 0.2114], ["C", 0.1667, 0.6667, 0.2246], ["C", 0.3333, 0.0, 0.2246], ["C", 0.1667, 0.1667, 0.2246], ["C", 0.3333, 0.5, 0.2246], ["C", 0.5, 0.8333, 0.2246], ["C", 0.5, 0.3333, 0.2246], ["C", 0.6667, 0.6667, 0.2246], ["C", 0.8333, 0.0, 0.2246], ["C", 0.6667, 0.1667, 0.2246], ["C", 0.8333, 0.5, 0.2246], ["C", 0.0, 0.8333, 0.2246], ["C", 0.0, 0.3333, 0.2246], ["H", 0.1667, 0.6667, 0.2471], ["H", 0.3333, 0.0, 0.2471], ["H", 0.1667, 0.1667, 0.2471], ["H", 0.3333, 0.5, 0.2471], ["H", 0.5, 0.8333, 0.2471], ["H", 0.5, 0.3333, 0.2471], ["H", 0.6667, 0.6667, 0.2471], ["H", 0.8333, 0.0, 0.2471], ["H", 0.6667, 0.1667, 0.2471], ["H", 0.8333, 0.5, 0.2471], ["H", 0.0, 0.8333, 0.2471], ["H", 0.0, 0.3333, 0.2471], ["O", 0.4616, 0.9845, 0.6665], ["O", 0.6246, 0.7757, 0.9082], ["Nb", 0.5149, 0.0639, 0.7704], ["Nb", 0.8976, 0.23, 0.6843], ["O", 0.1135, 0.0297, 0.8056], ["Nb", 0.5588, 0.2713, 0.8348], ["O", 0.3254, 0.1371, 0.966], ["O", 0.3695, 0.6794, 0.9072], ["O", 0.4874, 0.6953, 0.7974], ["O", 0.1268, 0.4887, 0.7825], ["O", 0.8196, 0.9242, 0.8168], ["P", 0.5045, 0.6114, 0.6696], ["O", 0.4787, 0.0802, 0.7305], ["O", 0.8691, 0.1759, 0.6087], ["O", 0.308, 0.9634, 0.8148], ["O", 0.9948, 0.0126, 0.966], ["O", 0.9983, 0.0325, 0.6094], ["O", 0.3587, 0.8491, 0.7681], ["O", 0.6333, 0.2881, 0.9072], ["P", 0.0175, 0.0401, 0.9342], ["O", 0.3657, 0.2194, 0.819], ["O", 0.2383, 0.7997, 0.9201], ["O", 0.9479, 0.7468, 0.8291], ["O", 0.9249, 0.4642, 0.8198], ["O", 0.4625, 0.2805, 0.87], ["Nb", 0.567, 0.9223, 0.6391], ["O", 0.9822, 0.6186, 0.7798], ["Nb", 0.3269, 0.6748, 0.7807], ["Nb", 0.9903, 0.9694, 0.8431], ["O", 0.6481, 0.6277, 0.661], ["O", 0.7355, 0.0196, 0.7141], ["O", 0.8345, 0.8348, 0.8721], ["O", 0.8238, 0.6594, 0.6097], ["Nb", 0.7033, 0.8598, 0.7861], ["O", 0.0372, 0.1371, 0.855], ["O", 0.6676, 0.4655, 0.8282], ["O", 0.4607, 0.3675, 0.9199], ["P", 0.1717, 0.6745, 0.6229], ["P", 0.4891, 0.7156, 0.7262], ["O", 0.8667, 0.9308, 0.9216], ["O", 0.3714, 0.4702, 0.6619], ["O", 0.1543, 0.8419, 0.968], ["P", 0.7674, 0.8827, 0.8947], ["O", 0.3541, 0.6872, 0.9643], ["Nb", 0.7158, 0.5045, 0.6386], ["Nb", 0.2838, 0.9777, 0.9418], ["O", 0.4954, 0.48, 0.6106], ["O", 0.7517, 0.5874, 0.9121], ["Nb", 0.0063, 0.3433, 0.9426], ["O", 0.727, 0.1721, 0.7534], ["Nb", 0.235, 0.8391, 0.8498], ["O", 0.3801, 0.103, 0.9094], ["O", 0.4062, 0.9297, 0.8637], ["O", 0.8505, 0.0232, 0.7614], ["P", 0.2728, 0.0771, 0.8022], ["P", 0.0, 0.1687, 0.6219], ["Nb", 0.3655, 0.2934, 0.6429], ["O", 0.1671, 0.8069, 0.6084], ["P", 0.8196, 0.1138, 0.7404], ["O", 0.0547, 0.1887, 0.9249], ["Nb", 0.8307, 0.6096, 0.8063], ["O", 0.1421, 0.3042, 0.6099], ["O", 0.5436, 0.3343, 0.656], ["O", 0.6456, 0.8452, 0.9649], ["O", 0.1461, 0.9433, 0.8607], ["O", 0.3335, 0.0955, 0.7723], ["O", 0.7432, 0.6894, 0.7854], ["O", 0.9899, 0.4781, 0.9664], ["O", 0.1908, 0.6785, 0.8147], ["O", 0.6175, 0.7747, 0.7457], ["O", 0.1661, 0.6641, 0.875], ["Nb", 0.5033, 0.8159, 0.9377], ["O", 0.466, 0.8291, 0.7117], ["O", 0.4543, 0.9683, 0.9642], ["O", 0.2415, 0.1622, 0.6646], ["O", 0.8539, 0.5251, 0.659], ["O", 0.6526, 0.8554, 0.6096], ["O", 0.1114, 0.5158, 0.9178], ["O", 0.516, 0.525, 0.9651], ["O", 0.8664, 0.2699, 0.9101], ["O", 0.4919, 0.7399, 0.6589], ["O", 0.1848, 0.6828, 0.653], ["O", 0.5701, 0.9937, 0.9177], ["O", 0.5064, 0.6202, 0.7031], ["Nb", 0.5621, 0.0425, 0.6996], ["P", 0.2181, 0.6613, 0.905], ["O", 0.8122, 0.6526, 0.9663], ["O", 0.119, 0.9888, 0.9243], ["O", 0.3506, 0.6114, 0.7431], ["O", 0.76, 0.0115, 0.8819], ["O", 0.6645, 0.2042, 0.8565], ["P", 0.4788, 0.263, 0.9016], ["Nb", 0.6959, 0.1493, 0.8935], ["Nb", 0.6599, 0.5005, 0.9421], ["O", 0.7258, 0.0448, 0.6581], ["O", 0.3121, 0.6801, 0.6082], ["O", 0.8556, 0.1893, 0.9651], ["O", 0.7192, 0.2301, 0.691], ["O", 0.6934, 0.3575, 0.6091], ["P", 0.0486, 0.5503, 0.8002], ["O", 0.5882, 0.2091, 0.7985], ["O", 0.6083, 0.9695, 0.7885], ["O", 0.9566, 0.2342, 0.7255], ["O", 0.1557, 0.3517, 0.9665], ["O", 0.5099, 0.0044, 0.6091], ["O", 0.0082, 0.4046, 0.6764], ["O", 0.6721, 0.3495, 0.9644], ["O", 0.3287, 0.1723, 0.6088], ["O", 0.04, 0.5346, 0.6086], ["O", 0.9969, 0.1701, 0.653]]}, "structure_after_r2scan": {"lattice_angstrom": [[9.228, 5.328, 0.0], [-9.228, 5.328, 0.0], [0.0, 0.0, 47.642]], "sites_fractional": [["Si", 0.0045, 0.5046, 0.5741], ["Si", 0.1672, 0.8312, 0.5742], ["Si", 0.9997, 0.0018, 0.5746], ["Si", 0.1655, 0.3307, 0.5742], ["Si", 0.3316, 0.6681, 0.5738], ["Si", 0.3354, 0.166, 0.575], ["Si", 0.4984, 0.4921, 0.5779], ["Si", 0.6623, 0.8299, 0.5757], ["Si", 0.501, 0.9983, 0.576], ["Si", 0.6706, 0.3345, 0.5752], ["Si", 0.8302, 0.6625, 0.5766], ["Si", 0.8342, 0.1663, 0.5739], ["C", 0.1675, 0.6675, 0.56], ["C", 0.3342, 0.9984, 0.5626], ["C", 0.1671, 0.166, 0.5616], ["C", 0.3327, 0.4989, 0.5637], ["C", 0.4991, 0.8322, 0.5617], ["C", 0.5019, 0.3315, 0.5618], ["C", 0.6639, 0.6637, 0.5634], ["C", 0.8314, 0.9976, 0.5621], ["C", 0.6675, 0.1652, 0.5626], ["C", 0.8367, 0.5013, 0.5617], ["C", 0.9992, 0.8337, 0.5637], ["C", 0.0005, 0.3344, 0.5619], ["Si", 0.1667, 0.6669, 0.5214], ["Si", 0.3339, 0.9996, 0.5226], ["Si", 0.1669, 0.1665, 0.5222], ["Si", 0.3335, 0.4996, 0.5229], ["Si", 0.4997, 0.8331, 0.5223], ["Si", 0.5007, 0.3334, 0.5227], ["Si", 0.6657, 0.6655, 0.5233], ["Si", 0.8325, 0.9989, 0.5223], ["Si", 0.6665, 0.1662, 0.5226], ["Si", 0.8338, 0.5004, 0.5224], ["Si", 0.9995, 0.8334, 0.5229], ["Si", 0.9999, 0.3338, 0.5221], ["C", 0.1667, 0.5, 0.5093], ["C", 0.3333, 0.8333, 0.5093], ["C", 0.1667, 1.0, 0.5093], ["C", 0.3333, 0.3333, 0.5093], ["C", 0.5, 0.6667, 0.5093], ["C", 0.5, 0.1667, 0.5093], ["C", 0.6667, 0.5, 0.5093], ["C", 0.8333, 0.8333, 0.5093], ["C", 0.6667, 1.0, 0.5093], ["C", 0.8333, 0.3333, 0.5093], ["C", 0.0, 0.6667, 0.5093], ["C", 0.0, 0.1667, 0.5093], ["Si", 0.1667, 0.5, 0.4695], ["Si", 0.3333, 0.8333, 0.4695], ["Si", 0.1667, 1.0, 0.4695], ["Si", 0.3333, 0.3333, 0.4695], ["Si", 0.5, 0.6667, 0.4695], ["Si", 0.5, 0.1667, 0.4695], ["Si", 0.6667, 0.5, 0.4695], ["Si", 0.8333, 0.8333, 0.4695], ["Si", 0.6667, 1.0, 0.4695], ["Si", 0.8333, 0.3333, 0.4695], ["Si", 0.0, 0.6667, 0.4695], ["Si", 0.0, 0.1667, 0.4695], ["C", 0.1667, 0.6667, 0.4563], ["C", 0.3333, 0.0, 0.4563], ["C", 0.1667, 0.1667, 0.4563], ["C", 0.3333, 0.5, 0.4563], ["C", 0.5, 0.8333, 0.4563], ["C", 0.5, 0.3333, 0.4563], ["C", 0.6667, 0.6667, 0.4563], ["C", 0.8333, 0.0, 0.4563], ["C", 0.6667, 0.1667, 0.4563], ["C", 0.8333, 0.5, 0.4563], ["C", 0.0, 0.8333, 0.4563], ["C", 0.0, 0.3333, 0.4563], ["Si", 0.1667, 0.6667, 0.4167], ["Si", 0.3333, 0.0, 0.4167], ["Si", 0.1667, 0.1667, 0.4167], ["Si", 0.3333, 0.5, 0.4167], ["Si", 0.5, 0.8333, 0.4167], ["Si", 0.5, 0.3333, 0.4167], ["Si", 0.6667, 0.6667, 0.4167], ["Si", 0.8333, 0.0, 0.4167], ["Si", 0.6667, 0.1667, 0.4167], ["Si", 0.8333, 0.5, 0.4167], ["Si", 0.0, 0.8333, 0.4167], ["Si", 0.0, 0.3333, 0.4167], ["C", 1.0, 0.5, 0.4036], ["C", 0.1667, 0.8333, 0.4036], ["C", 0.0, 0.0, 0.4036], ["C", 0.1667, 0.3333, 0.4036], ["C", 0.3333, 0.6667, 0.4036], ["C", 0.3333, 0.1667, 0.4036], ["C", 0.5, 0.5, 0.4036], ["C", 0.6667, 0.8333, 0.4036], ["C", 0.5, 1.0, 0.4036], ["C", 0.6667, 0.3333, 0.4036], ["C", 0.8333, 0.6667, 0.4036], ["C", 0.8333, 0.1667, 0.4036], ["Si", 1.0, 0.5, 0.3638], ["Si", 0.1667, 0.8333, 0.3638], ["Si", 0.0, 0.0, 0.3638], ["Si", 0.1667, 0.3333, 0.3638], ["Si", 0.3333, 0.6667, 0.3638], ["Si", 0.3333, 0.1667, 0.3638], ["Si", 0.5, 0.5, 0.3638], ["Si", 0.6667, 0.8333, 0.3638], ["Si", 0.5, 1.0, 0.3638], ["Si", 0.6667, 0.3333, 0.3638], ["Si", 0.8333, 0.6667, 0.3638], ["Si", 0.8333, 0.1667, 0.3638], ["C", 0.1667, 0.6667, 0.3506], ["C", 0.3333, 0.0, 0.3506], ["C", 0.1667, 0.1667, 0.3506], ["C", 0.3333, 0.5, 0.3506], ["C", 0.5, 0.8333, 0.3506], ["C", 0.5, 0.3333, 0.3506], ["C", 0.6667, 0.6667, 0.3506], ["C", 0.8333, 0.0, 0.3506], ["C", 0.6667, 0.1667, 0.3506], ["C", 0.8333, 0.5, 0.3506], ["C", 0.0, 0.8333, 0.3506], ["C", 0.0, 0.3333, 0.3506], ["H", 0.1667, 0.6667, 0.3281], ["H", 0.3333, 0.0, 0.3281], ["H", 0.1667, 0.1667, 0.3281], ["H", 0.3333, 0.5, 0.3281], ["H", 0.5, 0.8333, 0.3281], ["H", 0.5, 0.3333, 0.3281], ["H", 0.6667, 0.6667, 0.3281], ["H", 0.8333, 0.0, 0.3281], ["H", 0.6667, 0.1667, 0.3281], ["H", 0.8333, 0.5, 0.3281], ["H", 0.0, 0.8333, 0.3281], ["H", 0.0, 0.3333, 0.3281], ["Si", 0.9966, 0.4964, 0.9999], ["Si", 0.162, 0.8325, 0.0022], ["Si", 0.9985, 0.0026, 0.0012], ["Si", 0.1661, 0.3392, 0.0009], ["Si", 0.3369, 0.6719, 0.9995], ["Si", 0.3294, 0.1639, 0.9994], ["Si", 0.5021, 0.5099, 0.9971], ["Si", 0.6672, 0.8368, 0.0017], ["Si", 0.4922, 0.0001, 0.9995], ["Si", 0.6663, 0.3383, 0.9987], ["Si", 0.8309, 0.6685, 0.0003], ["Si", 0.8346, 0.1697, 0.0001], ["C", 0.1656, 0.6653, 0.0123], ["C", 0.3299, 0.0003, 0.0144], ["C", 0.1661, 0.17, 0.0126], ["C", 0.3354, 0.5045, 0.0124], ["C", 0.4998, 0.8381, 0.0134], ["C", 0.4974, 0.3366, 0.0108], ["C", 0.6659, 0.6693, 0.0136], ["C", 0.8333, 0.0033, 0.0136], ["C", 0.6641, 0.1682, 0.0111], ["C", 0.8329, 0.5019, 0.013], ["C", 0.9967, 0.8351, 0.0137], ["C", 0.9986, 0.3339, 0.0145], ["Si", 0.1666, 0.6657, 0.0525], ["Si", 0.3331, 0.0003, 0.0533], ["Si", 0.1668, 0.1673, 0.0526], ["Si", 0.3344, 0.501, 0.0524], ["Si", 0.4996, 0.8342, 0.0529], ["Si", 0.4994, 0.3342, 0.0517], ["Si", 0.6661, 0.6664, 0.0528], ["Si", 0.8334, 0.0007, 0.0531], ["Si", 0.666, 0.1669, 0.0521], ["Si", 0.8332, 0.5, 0.0526], ["Si", 0.9989, 0.8334, 0.0531], ["Si", 0.9996, 0.3333, 0.0533], ["C", 0.1667, 0.5, 0.0659], ["C", 0.3333, 0.8333, 0.0659], ["C", 0.1667, 1.0, 0.0659], ["C", 0.3333, 0.3333, 0.0659], ["C", 0.5, 0.6667, 0.0659], ["C", 0.5, 0.1667, 0.0659], ["C", 0.6667, 0.5, 0.0659], ["C", 0.8333, 0.8333, 0.0659], ["C", 0.6667, 1.0, 0.0659], ["C", 0.8333, 0.3333, 0.0659], ["C", 0.0, 0.6667, 0.0659], ["C", 0.0, 0.1667, 0.0659], ["Si", 0.1667, 0.5, 0.1057], ["Si", 0.3333, 0.8333, 0.1057], ["Si", 0.1667, 1.0, 0.1057], ["Si", 0.3333, 0.3333, 0.1057], ["Si", 0.5, 0.6667, 0.1057], ["Si", 0.5, 0.1667, 0.1057], ["Si", 0.6667, 0.5, 0.1057], ["Si", 0.8333, 0.8333, 0.1057], ["Si", 0.6667, 1.0, 0.1057], ["Si", 0.8333, 0.3333, 0.1057], ["Si", 0.0, 0.6667, 0.1057], ["Si", 0.0, 0.1667, 0.1057], ["C", 0.1667, 0.6667, 0.1189], ["C", 0.3333, 0.0, 0.1189], ["C", 0.1667, 0.1667, 0.1189], ["C", 0.3333, 0.5, 0.1189], ["C", 0.5, 0.8333, 0.1189], ["C", 0.5, 0.3333, 0.1189], ["C", 0.6667, 0.6667, 0.1189], ["C", 0.8333, 0.0, 0.1189], ["C", 0.6667, 0.1667, 0.1189], ["C", 0.8333, 0.5, 0.1189], ["C", 0.0, 0.8333, 0.1189], ["C", 0.0, 0.3333, 0.1189], ["Si", 0.1667, 0.6667, 0.1586], ["Si", 0.3333, 0.0, 0.1586], ["Si", 0.1667, 0.1667, 0.1586], ["Si", 0.3333, 0.5, 0.1586], ["Si", 0.5, 0.8333, 0.1586], ["Si", 0.5, 0.3333, 0.1586], ["Si", 0.6667, 0.6667, 0.1586], ["Si", 0.8333, 0.0, 0.1586], ["Si", 0.6667, 0.1667, 0.1586], ["Si", 0.8333, 0.5, 0.1586], ["Si", 0.0, 0.8333, 0.1586], ["Si", 0.0, 0.3333, 0.1586], ["C", 1.0, 0.5, 0.1716], ["C", 0.1667, 0.8333, 0.1716], ["C", 0.0, 0.0, 0.1716], ["C", 0.1667, 0.3333, 0.1716], ["C", 0.3333, 0.6667, 0.1716], ["C", 0.3333, 0.1667, 0.1716], ["C", 0.5, 0.5, 0.1716], ["C", 0.6667, 0.8333, 0.1716], ["C", 0.5, 1.0, 0.1716], ["C", 0.6667, 0.3333, 0.1716], ["C", 0.8333, 0.6667, 0.1716], ["C", 0.8333, 0.1667, 0.1716], ["Si", 1.0, 0.5, 0.2114], ["Si", 0.1667, 0.8333, 0.2114], ["Si", 0.0, 0.0, 0.2114], ["Si", 0.1667, 0.3333, 0.2114], ["Si", 0.3333, 0.6667, 0.2114], ["Si", 0.3333, 0.1667, 0.2114], ["Si", 0.5, 0.5, 0.2114], ["Si", 0.6667, 0.8333, 0.2114], ["Si", 0.5, 1.0, 0.2114], ["Si", 0.6667, 0.3333, 0.2114], ["Si", 0.8333, 0.6667, 0.2114], ["Si", 0.8333, 0.1667, 0.2114], ["C", 0.1667, 0.6667, 0.2246], ["C", 0.3333, 0.0, 0.2246], ["C", 0.1667, 0.1667, 0.2246], ["C", 0.3333, 0.5, 0.2246], ["C", 0.5, 0.8333, 0.2246], ["C", 0.5, 0.3333, 0.2246], ["C", 0.6667, 0.6667, 0.2246], ["C", 0.8333, 0.0, 0.2246], ["C", 0.6667, 0.1667, 0.2246], ["C", 0.8333, 0.5, 0.2246], ["C", 0.0, 0.8333, 0.2246], ["C", 0.0, 0.3333, 0.2246], ["H", 0.1667, 0.6667, 0.2471], ["H", 0.3333, 0.0, 0.2471], ["H", 0.1667, 0.1667, 0.2471], ["H", 0.3333, 0.5, 0.2471], ["H", 0.5, 0.8333, 0.2471], ["H", 0.5, 0.3333, 0.2471], ["H", 0.6667, 0.6667, 0.2471], ["H", 0.8333, 0.0, 0.2471], ["H", 0.6667, 0.1667, 0.2471], ["H", 0.8333, 0.5, 0.2471], ["H", 0.0, 0.8333, 0.2471], ["H", 0.0, 0.3333, 0.2471], ["O", 0.4745, 0.973, 0.669], ["O", 0.6595, 0.7132, 0.9105], ["Nb", 0.5791, 0.0572, 0.7709], ["Nb", 0.9615, 0.2527, 0.6891], ["O", 0.1712, 0.0098, 0.8097], ["Nb", 0.5981, 0.2513, 0.8348], ["O", 0.3119, 0.1297, 0.9654], ["O", 0.3694, 0.6409, 0.9095], ["O", 0.5465, 0.6887, 0.7985], ["O", 0.1898, 0.4879, 0.7901], ["O", 0.8716, 0.9103, 0.8176], ["P", 0.5087, 0.5886, 0.6696], ["O", 0.5557, 0.0761, 0.7318], ["O", 0.8635, 0.1709, 0.6092], ["O", 0.396, 0.9956, 0.8231], ["O", 0.9894, 0.0025, 0.9666], ["O", 0.9958, 0.0308, 0.6101], ["O", 0.4189, 0.8432, 0.7724], ["O", 0.6176, 0.2067, 0.9091], ["P", 0.0236, 0.0302, 0.9351], ["O", 0.4201, 0.2307, 0.8155], ["O", 0.2443, 0.7805, 0.9207], ["O", 0.9764, 0.7272, 0.8324], ["O", 0.9904, 0.4683, 0.8258], ["O", 0.4961, 0.2562, 0.8693], ["Nb", 0.5508, 0.8866, 0.6389], ["O", 0.0436, 0.6147, 0.7844], ["Nb", 0.3841, 0.6651, 0.7824], ["Nb", 0.0329, 0.9508, 0.8457], ["O", 0.6512, 0.612, 0.6588], ["O", 0.7925, 0.0229, 0.7148], ["O", 0.8824, 0.8185, 0.8763], ["O", 0.8231, 0.646, 0.6101], ["Nb", 0.7624, 0.8482, 0.7858], ["O", 0.0693, 0.1139, 0.8587], ["O", 0.7185, 0.4461, 0.8305], ["O", 0.5059, 0.3634, 0.9171], ["P", 0.1707, 0.6723, 0.6228], ["P", 0.5355, 0.7082, 0.7264], ["O", 0.8681, 0.9419, 0.9214], ["O", 0.3762, 0.4421, 0.6655], ["O", 0.155, 0.831, 0.9681], ["P", 0.7847, 0.8451, 0.8954], ["O", 0.3662, 0.6919, 0.9652], ["Nb", 0.7202, 0.4862, 0.6381], ["Nb", 0.2916, 0.9661, 0.9432], ["O", 0.4864, 0.4649, 0.6112], ["O", 0.8049, 0.5393, 0.9135], ["Nb", 0.0054, 0.3278, 0.9423], ["O", 0.7973, 0.1697, 0.757], ["Nb", 0.2968, 0.8411, 0.854], ["O", 0.3584, 0.0923, 0.9092], ["O", 0.4586, 0.9266, 0.8732], ["O", 0.9052, 0.0052, 0.7607], ["P", 0.332, 0.0732, 0.8042], ["P", 0.9973, 0.168, 0.6215], ["Nb", 0.3704, 0.275, 0.6428], ["O", 0.1642, 0.8035, 0.6086], ["P", 0.8772, 0.1055, 0.7414], ["O", 0.0771, 0.1852, 0.9273], ["Nb", 0.8778, 0.5921, 0.8081], ["O", 0.1386, 0.3022, 0.6098], ["O", 0.5486, 0.3153, 0.6565], ["O", 0.6635, 0.8406, 0.9674], ["O", 0.1892, 0.9255, 0.8633], ["O", 0.3816, 0.0658, 0.7746], ["O", 0.7965, 0.6753, 0.7861], ["O", 0.9875, 0.4673, 0.9657], ["O", 0.2535, 0.6928, 0.8187], ["O", 0.6657, 0.7607, 0.7452], ["O", 0.1991, 0.6558, 0.8748], ["Nb", 0.5235, 0.7501, 0.9389], ["O", 0.5165, 0.8246, 0.7124], ["O", 0.4546, 0.9897, 0.9652], ["O", 0.2374, 0.1478, 0.6639], ["O", 0.8568, 0.5002, 0.6585], ["O", 0.6463, 0.8362, 0.6099], ["O", 0.1052, 0.4968, 0.9165], ["O", 0.5207, 0.5412, 0.9627], ["O", 0.8586, 0.2063, 0.9096], ["O", 0.4733, 0.703, 0.6594], ["O", 0.1837, 0.6807, 0.6529], ["O", 0.5785, 0.9245, 0.9222], ["O", 0.5364, 0.6063, 0.703], ["Nb", 0.6119, 0.032, 0.6964], ["P", 0.2277, 0.6438, 0.9063], ["O", 0.8216, 0.6606, 0.9661], ["O", 0.1068, 0.9596, 0.9256], ["O", 0.3987, 0.6079, 0.7445], ["O", 0.7309, 0.9322, 0.8787], ["O", 0.6899, 0.1714, 0.8568], ["P", 0.4925, 0.2347, 0.9014], ["Nb", 0.6888, 0.086, 0.893], ["Nb", 0.6883, 0.5103, 0.9405], ["O", 0.7062, 0.9801, 0.6613], ["O", 0.3141, 0.6814, 0.6087], ["O", 0.8573, 0.1822, 0.9657], ["O", 0.7714, 0.2253, 0.6888], ["O", 0.6923, 0.3437, 0.6086], ["P", 0.1127, 0.5563, 0.8062], ["O", 0.6458, 0.2058, 0.798], ["O", 0.6711, 0.9609, 0.7891], ["O", 0.0191, 0.229, 0.7286], ["O", 0.1578, 0.3544, 0.9668], ["O", 0.5109, 0.9927, 0.6102], ["O", 0.0727, 0.432, 0.6871], ["O", 0.6736, 0.3571, 0.9643], ["O", 0.3264, 0.1591, 0.6086], ["O", 0.0414, 0.5307, 0.6087], ["O", 0.996, 0.1764, 0.6528]]}, "definitions": "The barrier for holes is the channel's valence edge less the insulator's, and that for electrons is the insulator's conduction edge less the channel's. By our own rule, the glass's valence edge passes over one filled level for every 20 anions, which in oxides usually puts it 0.2 to 0.7 eV under the highest, and with nitrogen can put it further. Its conduction edge passes over up to as many empty levels that are spread over fewer than ten atoms.", "run_times": ["r²SCAN and HSE06 on the channel's crystal (8 atoms): 8 s on 16 vCPUs (Intel Xeon).", "melt, quench and vibrations of the glass with PET-MAD, 6 runs (105 atoms): 1,366 to 2,475 s each on 4 vCPUs (AMD EPYC).", "r²SCAN relaxation of the glass in the DFT code, 6 runs (105 atoms): 176 to 1,262 s each on 16 vCPUs (AMD EPYC, Intel Xeon).", "levels of the glass in the DFT code, once with HSE06 and twice with dielectric-dependent PBE0, 6 runs (105 atoms): 277 to 709 s each on 16 vCPUs (AMD EPYC, Intel Xeon).", "melt and quench of the insulator on the channel with PET-MAD, 10 runs (278 atoms): 861 to 1,736 s each on 16 vCPUs (AMD EPYC, Intel Xeon).", "r²SCAN relaxation of the stack in the DFT code, 10 runs (374 atoms): 336 to 1,596 s each on 16 vCPUs (AMD EPYC, Intel Xeon)."]}